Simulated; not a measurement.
{"formula": "LiTeI4", "space_group": "Cccm", "property": "lattice thermal conductivity", "of": {"temperature_K": 300}, "method": {"name": "the phonons' Boltzmann equation with three-phonon, four-phonon and isotope scattering but none by electrons, and wave-like tunnelling between branches, on forces from r²SCAN+rVV10", "program": "The DFT code, phono3py 4.13 and FourPhonon 1.3, with our own scripts for the force constants", "known_error": "Our test against measurement left out runs that failed such a check."}, "notes": ["The crystal is taken as perfectly ordered, and any mixing of its elements on one kind of site, as in a solid solution, would usually lower the conductivity, and greatly if their masses differ widely.", "An element's sites are numbered in the order in which the structure lists them.", "The supercells' electrons are smeared by 0.2 eV, which weakens any anomaly that comes from the Fermi surface.", "Wavevectors q are in the reciprocal axes of the conventional cell.", "The values leave out spin–orbit coupling."], "caution": "Some of these results are doubtful; see the notes after them.", "values": {"conductivity_W_per_m_K": null}, "structure": {"cell": {"a": 8.667, "b": 11.728, "c": 8.595}, "sites": [["Li", "4a", 0, 0, 0.25], ["Te", "4e", 0.25, 0.25, 0], ["I", "8h", 0, 0.2529, 0.25], ["I", "8l", 0.2418, 0, 0]], "relaxed_in": "r²SCAN+rVV10", "starting_structure": "a guess, made by putting other elements into another crystal's structure, and relaxing or resizing it with learned potentials"}, "ground_state": {"method": "r²SCAN+rVV10", "program": "dft", "energy_above_hull_meV_per_atom": 34, "magnetic_order": "none"}, "notes_on_the_results": {"notes": ["The conductivity isn't settled, since the fitted force constants miss the harmonic forces by 6.0%, where the limit is 5%. That is a failure of the fit, which in a magnet or a metal can come of the electrons changing their state as the atoms move.", "Its phonons' widths are on average 16.2% of their frequencies, counting none as over 100%, where we trust this perturbation theory only up to 8%. The solution itself came to 0.70 W/(m K), as a mean over directions. That and the figures below may be far off, and count as no values. In our tests, crystals that were too anharmonic mostly came out at 0.4 to 0.9 times their measured conductivities, but CuI at 4 times. The force constants were fitted to the forces in 118 randomly displaced supercells, without the long-range forces of Born charges, which need a gap.", "By direction, the solution came to 0.85 W/(m K) along a, 0.44 along b and 0.81 along c.", "In r²SCAN+rVV10 the crystal has no gap, or one of under 0.1 eV. Heat that electrons carry, which is most of a good metal's, is left out, and so is their scattering of phonons. In our test, InAs, InSb and black phosphorus, whose calculated gaps are under 0.1 eV, came within 13% of their measured conductivities. Cu, TiC and θ-TaN came within 15% of the lattice's part in published calculations that have that scattering, but W was 4 times as high. Al was about 2 to 3.5 times as high as published even without it. TiN, HfN, TaC and NbC, which were checked for their high values, were 4 to 9 times as high as published lattice parts.", "The heat capacity is 1.11 MJ/(m³ K). In displacements as large as classical thermal motion's, the cubic forces are 24% of the harmonic ones. The strongest bonds set that figure, which says little of a loosely held atom. Over all the modes, most of which carry little heat, the phonons' widths are on average 16.2% of their frequencies. Four-phonon collisions make 12% of the scattering of those that carry the heat.", "Half of the heat is carried by phonons below 38 cm⁻¹, and nine tenths below 104, in a spectrum that reaches 227. Half is carried by free paths of over 2.5 nm, in modes that hold 6.7% of the heat capacity. Half is carried by phonons that are faster than 1.5 km/s, and half by those that live longer than 2.9 ps. These medians follow whichever modes still carry the heat, so more scattering can raise them.", "By frequency, in steps of 20 cm⁻¹ from zero, the shares of the heat are 26, 26, 11, 9, 15 and 12%, with 2% above 120. By branch, counted from the lowest at each wavevector, the first 6 carry 20, 17, 11, 2, 2 and 1%, and the other 30 together 47%.", "These are the 8 modes with the largest shares of the heat on this mesh of 810 wavevectors, each with its number of equivalent wavevectors, its frequency, speed and lifetime, and their joint share: branch 3 at q = (0, 1/5, 0), ×2, 13 cm⁻¹, 2.2 km/s, 41 ps, 2.2%; branch 1 at q = (1/9, 0, 1/9), ×4, 8 cm⁻¹, 1.6 km/s, 56 ps, 2.1%; branch 2 at q = (0, 1/5, 0), ×2, 10 cm⁻¹, 1.6 km/s, 67 ps, 1.8%; branch 1 at q = (1/9, 1/5, 1/9), ×8, 12 cm⁻¹, 1.4 km/s, 28 ps, 1.5%; branch 1 at q = (1/9, 0, 0), ×2, 6 cm⁻¹, 1.4 km/s, 92 ps, 1.3%; branch 2 at q = (1/9, 0, 1/9), ×4, 9 cm⁻¹, 1.4 km/s, 47 ps, 1.2%; branch 2 at q = (0, 0, 1/9), ×2, 6 cm⁻¹, 1.4 km/s, 78 ps, 1.2%; branch 1 at q = (0, 1/5, 0), ×2, 8 cm⁻¹, 1.5 km/s, 45 ps, 1.0%. The modes nearest Γ also stand for the longer waves that the mesh misses, so their shares, and those of the lowest frequencies, depend on the mesh.", "It would be 11% higher without four-phonon scattering, the same with one isotope of each element, and 1% lower by relaxation times, which treat every collision as resisting the flow. Tunnelling between modes gives 27% of it, or 0.19 W/(m K), which is left out of the shares of the heat above. Our own correction for the longest sound waves, which phono3py's mesh samples poorly, gives 5% of the conductivity. In grains of 100 nm, whose walls scatter every phonon, it is 0.64 W/(m K), or 91% as much. That includes 0.19 W/(m K) of tunnelling, which was calculated again with the walls' scattering added to the modes' widths. Of the heat in those grains, tunnelling aside, half is carried below 47 cm⁻¹ and nine tenths below 106, and the lowest three branches carry 43%. With tunnelling, the conductivity within such a grain is 0.78 W/(m K) along a, 0.37 along b and 0.77 along c. Tunnelling isn't calculated again for the mean values without four-phonon scattering and with one isotope of each element, but is held at 0.19 W/(m K).", "By the fitted force constants, the lowest optical mode at Γ is 35 cm⁻¹, with 100% of its kinetic energy on I (100% on I1); and the lowest mode of the waves that double the cell, at q = (0, 0, 1/2), is 24 cm⁻¹, with 81% of its kinetic energy on I (77% on I1) and 18% on Te. Under 40 cm⁻¹ the fit can be off by tens of cm⁻¹, and can hide a weak instability. A mode can be low because its atoms are heavy, so these shares needn't show which atom is held most loosely.", "At 300 K its phonons are strongly damped. Heat then also shifts their frequencies, which is left out, and can change the value by a third or more.", "Its harmonic spectrum, by frozen waves, isn't settled, since in the runs for the forces the crystal didn't keep the energy or the gap with which it relaxed. So its stability isn't known, and the same may have spoilt the numbers here.", "The remaining notes are on the crystal's structure and ground state.", "In our runs, under 1% of the halogen-rich crystals that began from a measured structure were metals without moments. So the real crystal may distort, split its valences or take moments, and have a gap, though HSE06 seldom opened one in such a metal's own structure."]}, "run_times": {"this_property": ["Drawing of randomly displaced supercells: 1 s on 4 vCPUs (AMD EPYC).", "r²SCAN+rVV10 single point, 122 runs: from 15 s (36 atoms, 18 k-points) to 2.1 min (60 atoms, 20 k-points) on 16 vCPUs, summing to 87 min.", "phono3py and FourPhonon, phonon Boltzmann transport with three-phonon scattering and randomly sampled four-phonon processes, after a fit of force constants to given forces (12 atoms, 810 three-phonon q-points): 5.5 min on 16 vCPUs (AMD EPYC).", "Together these used 25 vCPU-hours."]}}